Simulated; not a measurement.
{"formula": "Sr4BiAsO", "space_group": "I4mm", "property": "surface energy and band edges", "of": {"face": "(1 0 3)", "terminations": ["Sr, with Sr at 0.20 Å and BiO at 1.56 Å beneath it as cut", "Sr, with As at 1.42 Å beneath it as cut"]}, "method": {"name": "r²SCAN+rVV10 on a slab", "program": "dft"}, "notes": ["The cut parts a slightly buckled plane of atoms, and a face that ends in the whole plane can have very different values.", "The cut breaks 10.8 Sr–Bi (3.39 to 3.55 Å), 5.4 Sr–As (3.28 to 3.50 Å) and 1.8 Sr–O (2.46 Å) bonds per nm², for the two new faces together.", "The slab's two sides differ, so its energy and stress are their means, and any pair of numbers is in the order of the terminations.", "The slab is bare and stoichiometric. A learned potential (PET-OMat) chose its cut.", "The values leave out spin–orbit coupling.", "The remaining notes are on the crystal's structure and ground state.", "Without spin–orbit coupling, the gap in r²SCAN+rVV10 of a compound of Pb, Bi or Po can be far wider than the real one, as it is in PbTe and Bi₂Te₃.", "With spin–orbit coupling a gap in r²SCAN+rVV10 is usually too narrow, so it needn't be nearer the real one than the gap without."], "caution": "Some of these results are doubtful; see the notes after them.", "values": {"mean_surface_energy_J_per_m2": null, "ionisation_energy_eV": null, "electron_affinity_eV": null}, "structure": {"cell": {"a": 4.888, "c": 17.271}, "sites": [["Sr", "2a", 0, 0, 0], ["Sr", "2a", 0, 0, 0.3514], ["Sr", "4b", 0, 0.5, 0.1586], ["Bi", "2a", 0, 0, 0.8036], ["As", "2a", 0, 0, 0.5315], ["O", "2a", 0, 0, 0.143]], "relaxed_in": "r²SCAN+rVV10", "starting_structure": "a calculated one, made by putting other elements into a structure from the Materials Project or the Crystallography Open Database and relaxing it with the learned potential PET-OMat", "slab": {"atoms": 42, "thickness_A": 22.4, "surface_cell": {"a": 4.89, "b": 11.59, "gamma": 102.2}}}, "ground_state": {"method": "r²SCAN+rVV10", "program": "dft", "energy_above_hull_meV_per_atom": 0, "magnetic_order": "none"}, "notes_on_the_results": {"notes": ["Those differ slightly, which adds to the error of any difference between the runs, and can by itself fail a check.", "As cut, the slab has an electric field inside, from a polar cut or from charge that passes between its sides, and it wasn't relaxed. Another termination of this face needn't have one. Such a field tilts a slab's levels, and makes its energy depend on its thickness. So its figures are unreliable, and none is given as a value."], "on_the_method": {"known_error": "None applies, since it gives no value."}}, "run_times": {"this_property": ["The learned potential PET-OMat, first guess at the structure, which DFT may not use (7 atoms): 7 s on 4 vCPUs (AMD EPYC).", "The learned potential PET-OMat, screening and relaxations of candidate slabs, 4 runs (at most 128 atoms): from 39 s (1 face) to 3.3 min (13 faces) on 16 vCPUs, summing to 5.5 min.", "r²SCAN+rVV10 single point (21 atoms, 25 k-points, cell with vacuum): 86 s on 4 vCPUs (AMD EPYC).", "r²SCAN+rVV10 single point (21 atoms, 144 k-points, cell with vacuum): 89 s on 16 vCPUs (AMD EPYC).", "r²SCAN+rVV10 single point, 8 runs: from 8 s (7 atoms, 63 k-points) to 37 s (21 atoms, 8 k-points, cell with vacuum) on 4 vCPUs (AMD EPYC), summing to 2.9 min.", "r²SCAN+rVV10 single point, 14 runs: from 20 s (28 atoms, 9 k-points, cell with vacuum) to 8.0 min (84 atoms, 30 k-points, cell with vacuum) on 16 vCPUs (AMD EPYC), summing to 21 min.", "r²SCAN+rVV10 relaxation in a fixed cell, 4 runs (cell with vacuum): from 23 s (28 atoms, 6 k-points, 5 steps) to 79 s (35 atoms, 15 k-points, 6 steps) on 16 vCPUs (AMD EPYC), summing to 2.8 min.", "r²SCAN+rVV10 single point with band energies, 2 runs (cell with vacuum): 56 s (42 atoms, 9 k-points, bands at 17 k-points) and 2.1 min (35 atoms, 36 k-points, bands at 18 k-points) on 16 vCPUs.", "r²SCAN+rVV10 single point with band energies, 2 runs (7 atoms, bands at 1 k-point): 13 s (75 k-points) and 14 s (64 k-points) on 4 vCPUs (Intel Xeon).", "HSE06 single point, 3 runs: from 13 s (7 atoms, 64 k-points) to 55 s (21 atoms, 8 k-points, cell with vacuum) on 16 vCPUs (AMD EPYC), summing to 1.9 min.", "Together these used 9.8 vCPU-hours.", "These runs were for 5 cuts of its faces together."]}}